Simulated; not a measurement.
{"formula": "SrHfO3", "space_group": "Pnma", "property": "point defect", "of": {"defect": "Co on Hf's site"}, "method": {"name": "HSE06 supercell at one k-point, with the atoms relaxed from where r²SCAN left them after a search in PBEsol, and corrected for its size, with r²SCAN's changes of energy in a larger supercell of 200 atoms", "program": "VASP 6.6.1, with our DFT code for the band gap and the permittivities, and pydefect 0.10.1 for the correction", "known_error": "Twelve levels of V to Ni in five semiconductors, none an oxide or halide, lay 0.2 eV too near the valence band on average and up to 0.75; those tests had no larger supercell and no relaxation in the hybrid."}, "notes": ["Charges from +3 to −3 were calculated, in a supercell of 80 atoms whose images lie 11.5 Å apart. There, at one mean-value k-point, away from Γ, VASP relaxed 56 defect structures with PBEsol, and then, with r²SCAN, the best at each charge that the defect held. A relaxation stops, often at its first step in the second functional, once it is predicted to gain under 4 meV more in the first or 8 meV in the second, and that gain is counted. One that runs out of steps may have up to 50 meV left. The size correction (after Kumagai and Oba) uses a static permittivity of 27 to 31 by axis.", "The remaining notes are on the crystal's structure and ground state.", "The gap in r²SCAN is typically 20 to 30% too narrow, by our tests.", "With spin–orbit coupling a gap in r²SCAN is usually too narrow, so it needn't be nearer the real one than the gap without."], "caution": "Some of these results are doubtful; see the notes after them.", "structure": {"cell": {"a": 5.798, "b": 8.164, "c": 5.768}, "sites": [["Sr", "4c", 0.0264, 0.25, 0.4943], ["Hf", "4a", 0, 0, 0], ["O", "4c", 0.4849, 0.25, 0.5694], ["O", "8d", 0.2176, 0.5365, 0.7175]], "relaxed_in": "r²SCAN", "starting_structure": "a calculated one from the Materials Project"}, "values": {"stable_charges": null, "transition_levels": null}, "ground_state": {"method": "r²SCAN", "program": "our DFT code", "energy_above_hull_meV_per_atom": 0, "magnetic_order": "none"}, "notes_on_the_results": {"notes": ["VASP then relaxed the perfect cell and eight of the defect's structures in HSE06, on the same lattice. The perfect cell's atoms hardly moved. The valence-band top is the perfect cell's highest level, moved by r²SCAN's step from its k-point to the true top, and the gap of 5.9 eV is HSE06's by our DFT code. These values leave out spin–orbit coupling, which narrows the ground state's gap by 0.11 eV.", "With r²SCAN, VASP also relaxed the states that are stable or nearly so in a larger supercell, of 200 atoms whose images lie 15.3 Å apart, and corrected them likewise. That changed their energies by +0.15 eV at +3, +0.05 eV at +2, −0.04 eV at +1, −0.02 eV at 0, −0.07 eV at −1, −0.03 eV at −2 and −0.04 eV at −3. HSE06 wasn't run in that cell, and its energies at those charges are given the same changes.", "Its levels in HSE06 aren't settled, since not every run finished soundly.", "Counting from the valence-band top, the study from r²SCAN's energies, in the same gap, has (+3/+2) at 0.00 eV; (+2/+1) at 0.72 eV; (+1/0) at 1.15 eV; (0/−1) at 1.80 eV; (−1/−2) at 2.96 eV; (−2/−3) at 5.22 eV.", "These further numbers aren't settled. By HSE06's own states, at 0, −1, −2 and −3, (0/−1) lies 1.29 eV above the valence-band top, (−1/−2) lies 2.19 eV above the valence-band top and (−2/−3) lies 0.23 eV below the conduction-band bottom."]}, "run_times": {"this_property": ["Our DFT code, r²SCAN single point (20 atoms, 36 k-points): 7 s on 4 vCPUs (AMD EPYC 9R45).", "Our DFT code, HSE06 single point with band energies (20 atoms, 24 k-points, bands at 5 k-points): 2.0 min on 16 vCPUs (AMD EPYC).", "Our DFT code, r²SCAN single point with band energies (20 atoms, 64 k-points, bands at 4 k-points): 17 s on 4 vCPUs (AMD EPYC).", "Our DFT code, r²SCAN DFPT Γ-point phonons, permittivity and Born charges with their ground state (20 atoms, 36 k-points, further k-points of its own for the field's response): 66 s on 16 vCPUs (AMD EPYC).", "pydefect, finite-size charge corrections, 71 runs: 1 to 3 s each on 4 vCPUs, summing to 2.9 min.", "Its runs, timed or not, include those on the perfect crystal, and the semilocal search for the defect's structures."]}}